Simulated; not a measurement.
{"formula": "Sr8BiSb5", "space_group": "I-4", "property": "band gap", "method": {"name": "HSE06, without phonons or spin–orbit coupling", "program": "dft", "known_error": "In our tests HSE06 closed several narrow gaps, of up to 0.3 eV, and an optical one of 0.75 eV. A zero can also be false where the real crystal has a lower symmetry."}, "caution": "The crystal's structure or ground state is in some doubt; see the notes after the results.", "values": {"band_gap_eV": 0.0, "band_gap_with_spin_orbit_eV": null}, "structure": {"cell": {"a": 9.979, "c": 9.954}, "sites": [["Sr", "8g", 0.0734, 0.1788, 0.3049], ["Sr", "8g", 0.0739, 0.3266, 0.9483], ["Bi", "2a", 0, 0, 0], ["Sb", "2c", 0, 0.5, 0.25], ["Sb", "8g", 0.1263, 0.2503, 0.6268]], "relaxed_in": "r²SCAN+rVV10", "starting_structure": "a calculated one from the Alexandria database"}, "ground_state": {"method": "r²SCAN+rVV10", "program": "dft", "energy_above_hull_meV_per_atom": 29, "band_gap_eV": 0.0, "band_gap_with_spin_orbit_eV": 0.0, "magnetic_order": "none"}, "notes_on_the_results": {"notes": ["HSE06 with spin–orbit coupling wasn't run, since so plain a metal would have no gap with it either.", "The remaining notes are on the crystal's structure and ground state.", "The ground state's Fermi level lies about 0.6 eV below a gap of about 1.6 eV, with 2 holes between them for every 14 atoms.", "Spin–orbit coupling takes the ground state's density of states at the Fermi level from 0.81 to 0.50 per eV per atom. So large a change may come from a sharp peak, and is then unreliable."]}, "run_times": {"this_property": ["HSE06 single point with band energies (14 atoms, 32 k-points, bands at 3 k-points): 49 s on 16 vCPUs (AMD EPYC)."]}}